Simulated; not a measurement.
{"formula": "ScZr2NiCu2In3", "space_group": "Amm2", "property": "plasma frequency and Fermi velocity", "method": {"name": "r²SCAN", "program": "The DFT code and BoltzTraP2 26.3.1", "known_error": "In our tests on 28 metals, its plasma frequencies missed the measured ones by 13% in the median and were mostly too high, most of all in the magnets Fe and FeSn, at 1.7 and 2.6 times the measured."}, "notes": ["BoltzTraP2 interpolated the bands from 230 irreducible k-points. The sums over the Fermi surface are at 300 K, without spin–orbit coupling. The plasma frequency is Drude's, unscreened. All electrons are taken to have one mean free path λ, which isn't calculated. Correlations that make electrons heavier are left out.", "These are the figures of the magnetic order that is given, and can change much with that order."], "caution": "The crystal's structure or ground state is in some doubt; see the notes after the results.", "values": {"plasma_frequency_eV": 2.3, "rms_fermi_velocity_1e5_m_per_s": 2.78, "resistivity_times_mean_free_path_1e-16_ohm_m2": 28.6, "lowest_plasma_frequency_eV": 1.33, "highest_plasma_frequency_eV": 3.36, "resistivity_times_mean_free_path_along_best_axis_1e-16_ohm_m2": 14.1, "resistivity_times_mean_free_path_along_worst_axis_1e-16_ohm_m2": 78.3, "spin_polarisation_of_current_percent": -9}, "structure": {"cell": {"a": 3.57, "b": 12.537, "c": 7.284}, "sites": [["Sc", "2a", 0, 0, 0], ["Zr", "4d", 0, 0.199, 0.4038], ["Ni", "2a", 0, 0, 0.5973], ["Cu", "4e", 0.5, 0.1665, 0.1005], ["In", "2b", 0.5, 0, 0.3371], ["In", "4e", 0.5, 0.1311, 0.7329]], "relaxed_in": "r²SCAN", "starting_structure": "a calculated one from the Open Quantum Materials Database"}, "ground_state": {"method": "r²SCAN", "program": "dft", "energy_above_hull_meV_per_atom": 20, "magnetic_order": "ferromagnetic", "kind_of_order_is_decided_in_this_method": false}, "notes_on_the_results": {"notes": ["The plasma frequency is 3.36 eV along a, 1.67 along c and 1.33 along b, with a root mean square of 2.30.", "The resistivity times λ is 14.1 × 10⁻¹⁶ Ω m² along a, 46.4 along c and 78.3 along b, with a harmonic mean of 28.6.", "The mean plasma frequency is 1.55 eV for the majority spin and 1.70 eV for the minority spin, which add in squares. In these sums the two spins have 0.17 and 0.30 states per eV and atom, with root-mean-square velocities of 3.11 and 2.57 × 10⁵ m/s. With one relaxation time, the current's spin polarisation is 9%, in favour of the minority spin.", "The remaining notes are on the crystal's structure and ground state.", "The magnetic order is undecided, since the lowest states are too close to rank with confidence. DFT often gives a metal weak moments that the real one lacks, so this one's may not be real."]}, "run_times": {"this_property": ["r²SCAN single point with band energies, 3 runs (9 atoms, 540 k-points, spin-polarised): from 38 s (bands at 92 k-points) to 82 s (bands at 320 k-points) on 16 vCPUs (AMD EPYC), summing to 2.8 min.", "BoltzTraP2, band interpolation and Boltzmann transport, 2 runs (9 atoms): 3 s (11 bands, 92 irreducible k-points) and 4 s (12 bands, 230 irreducible k-points) on 4 vCPUs (AMD EPYC).", "Together these used 45 vCPU-minutes."]}}